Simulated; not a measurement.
{"formula": "La3MnGa5O14", "space_group": "P321", "property": "surface energy and band edges", "of": {"face": "(0 1 -1 1)", "termination": "O, with half a plane of O at 0.24 Å, half a plane of GaO2 at 0.83 Å, La at 1.13 Å, half a plane of O at 1.36 Å and Ga at 1.78 Å beneath it as cut"}, "method": {"name": "r²SCAN+U (U = 1.7 eV on Mn) on a slab", "program": "dft"}, "notes": ["The cut isn't flat, but goes round some atoms.", "The cut breaks 15.3 La–O (2.40 to 2.85 Å), 4.2 Mn–O (1.92 Å) and 1.4 Ga–O (1.87 Å) bonds per nm², besides 5.6 Ga–O (2.66 Å) contacts, for the two new faces together.", "With a U, the d or f electrons at a face may have several states, and no other was sought.", "The slab is bare and stoichiometric. A learned potential (PET-OMat) chose its cut and starting positions, from which r²SCAN+U relaxed it, with its middle held.", "The remaining notes are on the crystal's structure and ground state.", "In our tests on oxides, the gap in r²SCAN with a U missed measured ones by 0.5 eV on average, and was about as often too wide as too narrow.", "r²SCAN+U can choose the wrong magnetic order, or give one to a crystal that really has none."], "caution": "Some of these results are doubtful; see the notes after them.", "values": {"surface_energy_J_per_m2": null, "ionisation_energy_eV": null, "electron_affinity_eV": null}, "structure": {"cell": {"a": 8.22, "c": 5.08}, "sites": [["La", "3e", 0.4203, 0, 0], ["Mn", "1a", 0, 0, 0], ["Ga", "2d", "1/3", "2/3", 0.4688], ["Ga", "3f", 0.7631, 0, 0.5], ["O", "2d", "1/3", "2/3", 0.8233], ["O", "6g", 0.0773, 0.2122, 0.7702], ["O", "6g", 0.1487, 0.6942, 0.3055]], "relaxed_in": "r²SCAN+U (U = 1.7 eV on Mn)", "starting_structure": "a guess, made by putting other elements into another crystal's structure, and relaxing or resizing it with learned potentials", "slab": {"atoms": 230, "thickness_A": 20.7, "surface_cell": {"a": 8.22, "b": 17.49, "gamma": 90.0}}}, "ground_state": {"method": "r²SCAN+U", "program": "dft", "energy_above_hull_meV_per_atom": 0, "magnetic_order": "antiferromagnetic"}, "notes_on_the_results": {"notes": ["More than 3.5 Å below the face, neighbouring atoms move 0.5 Å against each other as the slab relaxes, so it may no longer be a piece of this crystal. So its figures are unreliable, and none is given as a value."], "on_the_method": {"known_error": "None applies, since it gives no value."}}, "run_times": {"this_property": ["The learned potential PET-OMat, first guess at the structure, which DFT may not use (46 atoms): 12 s on 4 vCPUs (AMD EPYC).", "The learned potential PET-OMat, screening and relaxations of candidate slabs, 6 runs: from 11 s (at most 96 atoms) to 16 min (at most 200 atoms, 5 faces) on 16 vCPUs, summing to 39 min.", "r²SCAN+U relaxation in a fixed cell, 6 runs (spin-polarised, cell with vacuum): from 77 s (138 atoms, 2 k-points, 6 steps) to 15 min (230 atoms, 2 k-points, 8 steps) on 16 vCPUs, summing to 24 min.", "r²SCAN+U single point, 13 runs (spin-polarised): from 38 s (46 atoms, 36 k-points) to 28 min (230 atoms, 6 k-points, cell with vacuum) on 16 vCPUs, summing to 71 min.", "r²SCAN+U single point, 3 runs (spin-polarised): from 4.1 min (46 atoms, 448 k-points) to 89 min (230 atoms, 28 k-points, cell with vacuum) on 32 vCPUs (Intel Xeon), summing to 2.1 h.", "r²SCAN+U single point with band energies, 4 runs (spin-polarised): from 20 s (46 atoms, 18 k-points, bands at 1 k-point) to 32 min (230 atoms, 6 k-points, bands at 14 k-points, cell with vacuum) on 16 vCPUs (Intel Xeon), summing to 75 min.", "HSE06 single point with band energies (46 atoms, 18 k-points, bands at 1 k-point, spin-polarised): 1.7 min on 32 vCPUs (Intel Xeon).", "HSE06 single point, 2 runs (spin-polarised, cell with vacuum): 11 min (92 atoms, 4 k-points) and 17 min (138 atoms, 2 k-points) on 16 vCPUs (Intel Xeon).", "Together these used 130 vCPU-hours.", "These runs were for 5 cuts of its faces together."]}}